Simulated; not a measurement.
{"material": "amorphous SiO₂/largely crystalline HfO₂ with an oxide layer of 75% Be and 25% Sc", "family": "dipole layers between amorphous silica and largely crystalline hafnia", "design": {"dopant": "Sc", "codopant": "Be", "share": 75}, "added_cations_1e14_per_cm2": {"Be": 5.44, "Sc": 1.81}, "method": "Learned potentials made this structure. NEP89 quenched the two films, and PET-MAD relaxed them, and then, with every mass set to 25 u, melted the middle of the stack at 5000 K, held it at 3200 K for 4.5 ps, cooled it to 1400 K in 9 ps and then to 100 K, and relaxed it. r²SCAN at 500 eV (PAW, Γ point, dipole correction) then relaxed it for up to 12 steps, towards 0.12 eV/Å. Atoms tagged 0 stayed where the potentials put them, and those tagged 2 moved as one body. The undoped stacks' and crystalline oxides' values were calculated beforehand in the DFT code, with the same PAW files. A threshold shift is the vacuum step of a blank, which is the same stack with a layer of HfO₂, less this stack's.", "check_against_measurements": "This method missed its check: for six elements, differences between mean shifts were 0.32 V off, where 0.25 was allowed and predicting no change gives 0.44. That supports a large change's direction, and not its size. The other quantities are unchecked. No measured shift was compared for Be. Measured with Sc alone, in other stacks: −0.05 V for a whole film of its oxide, with fixed charge taken out (Adachi et al., ECS Transactions 11(4), 157, 2007).", "limits": "There is no silicon channel, gate metal or fixed charge, and the layer was put at the interface by hand. The potentials have no explicit long-range electrostatics. PET-MAD's energies favour large dipoles more than r²SCAN's do, so it probably exaggerates differences between layers. The slab's free faces can set its gap. The melt's height is fixed by an assumed volume for each oxide, which the added thickness mostly repeats.", "note": "This is one small glass. Its step scatters from glass to glass by 0.6 to 1.2 V, depending on the layer, so only the mean of many is a prediction. A state's shares are as the DFT code divides it among the atoms, and another division would give other shares.", "zero_of_the_shifts": "The blank only adds HfO₂ to HfO₂, which should shift nothing, yet its vacuum step lies 0.26 ± 0.05 V from that of the stack with no layer, for an unknown cause. So the zero of these shifts is unsure by about that much, and those from the blank were mostly more negative than the measured ones.", "threshold_shift_of_all_cells_V": {"mean": 0.051, "standard_error": 0.065, "cells": 128, "mean_from_the_stack_with_no_layer": 0.316}, "r2SCAN": {"vacuum_step_hafnia_less_silica_eV": -1.744, "slab_gap_eV": 4.16, "highest_filled_state_shares": {"O": 0.96, "Si": 0.01, "Hf": 0.02, "Be": 0.0, "Sc": 0.0}, "lowest_empty_state_shares": {"O": 0.39, "Si": 0.0, "Hf": 0.59, "Be": 0.0, "Sc": 0.01}, "threshold_shift_V": 0.185, "largest_force_left_eV_per_angstrom": 0.084, "dopants": {"Be": {"effective_coordination_number": 3.01, "oxygen_bond_angstrom": 1.553, "share_of_its_oxygens_on_Si": 0.53, "share_of_its_oxygens_on_Hf": 0.59}, "Sc": {"effective_coordination_number": 4.92, "oxygen_bond_angstrom": 2.12, "share_of_its_oxygens_on_Si": 0.45, "share_of_its_oxygens_on_Hf": 0.64}}, "Si_O_Si_bridges": 40, "oxygens_on_one_Si": 16, "O_O_bonds": 0}, "structure_from_the_learned_potentials": {"cell_angstrom": [10.5, 10.5, 28.0], "elements": "O O Si O O O O Si Si O O Si O O O Si O O Si Si Si O O Si O O O Si O O Si Si O O O O O Si Si O O O Si Si O O Si O O Si O O O O O O O O O Si O Si Si O O O O Si Si O O Si O Hf O Hf O Hf Hf O O Hf Hf O O O O Hf O O O O O O O Hf O Hf O Hf O Hf O O Hf O O Hf O O O Hf O Hf O O O O O Hf O O O Hf O O O O Hf Hf O Hf Hf Hf O O O Hf O O O O O Hf Be Sc O O O O Be Be Be Sc Be O O O O O Be", "tags": "01110100010100111001001000001100110001001010111011101010000110101111011111221112112122221122211211111212211122222222111112111212122112122221122211111111111111111", "positions_angstrom": [[2.293, 9.936, 7.233], [1.678, 9.494, 13.914], [4.028, 6.37, 11.637], [2.906, 5.453, 10.891], [10.026, 10.475, 7.438], [9.366, 9.084, 10.879], [7.614, 9.796, 6.129], [3.198, 8.731, 6.638], [0.568, 2.601, 8.706], [8.057, 4.306, 17.274], [9.346, 1.275, 5.341], [3.847, 1.655, 11.318], [1.461, 1.271, 8.714], [9.196, 4.045, 5.473], [9.404, 2.944, 14.863], [6.472, 6.374, 9.822], [4.835, 5.542, 12.761], [6.15, 9.936, 8.285], [1.002, 10.329, 8.132], [6.18, 5.378, 13.662], [3.392, 6.002, 7.515], [3.493, 7.612, 7.791], [0.825, 3.263, 12.856], [0.441, 7.893, 5.838], [5.853, 1.203, 6.323], [0.282, 7.858, 7.48], [1.754, 5.787, 7.581], [6.083, 5.442, 6.78], [7.38, 7.743, 9.964], [4.622, 0.54, 10.376], [0.398, 6.431, 8.29], [9.341, 2.633, 6.262], [7.078, 5.105, 10.585], [3.868, 3.044, 10.468], [2.081, 8.043, 5.566], [0.166, 2.857, 7.164], [4.703, 9.292, 6.157], [3.015, 4.224, 9.804], [6.062, 10.117, 6.668], [10.09, 9.16, 5.257], [1.241, 3.369, 15.536], [6.029, 2.026, 8.784], [1.951, 8.033, 13.154], [9.2, 10.286, 6.033], [1.013, 9.386, 9.474], [1.529, 3.779, 9.341], [0.272, 8.37, 10.44], [9.614, 5.577, 7.694], [9.818, 2.445, 9.668], [7.624, 8.127, 13.774], [8.125, 2.601, 11.664], [6.267, 6.156, 8.223], [3.322, 7.654, 12.377], [4.55, 5.86, 6.314], [3.008, 1.826, 18.858], [10.116, 6.56, 5.326], [7.469, 5.895, 6.007], [5.995, 3.833, 6.784], [8.076, 2.392, 7.242], [5.967, 0.54, 9.477], [7.218, 0.017, 10.405], [9.087, 5.544, 6.118], [4.792, 1.67, 14.236], [3.85, 4.76, 8.484], [2.368, 1.275, 11.745], [10.2, 1.096, 12.065], [5.06, 6.861, 10.501], [0.315, 3.782, 14.25], [6.465, 2.39, 7.266], [7.343, 8.943, 12.398], [0.267, 6.853, 9.842], [7.728, 9.036, 10.838], [6.255, 6.952, 18.128], [10.343, 6.898, 15.421], [4.618, 0.52, 20.734], [8.11, 1.782, 22.312], [2.534, 6.93, 18.443], [1.105, 1.165, 18.72], [4.438, 0.318, 18.51], [6.356, 2.933, 22.741], [10.203, 7.039, 18.869], [8.076, 0.556, 18.504], [9.857, 4.367, 21.21], [4.06, 4.529, 16.984], [4.618, 5.77, 20.728], [9.864, 0.491, 22.687], [1.107, 0.525, 20.729], [4.612, 7.029, 22.31], [5.784, 5.28, 15.193], [4.57, 1.515, 17.006], [9.866, 8.182, 22.739], [8.114, 8.498, 20.926], [4.615, 8.496, 20.921], [6.304, 9.843, 18.968], [6.974, 4.049, 13.137], [4.611, 1.782, 22.312], [6.936, 2.066, 18.427], [4.58, 5.735, 18.583], [10.153, 9.922, 19.012], [9.94, 3.486, 16.936], [1.582, 6.996, 14.29], [1.108, 1.782, 22.311], [0.242, 5.463, 16.856], [1.107, 3.249, 20.92], [1.11, 7.033, 22.306], [1.081, 8.509, 16.495], [6.189, 4.543, 19.057], [8.028, 2.173, 13.622], [6.367, 0.492, 22.684], [4.61, 3.244, 20.918], [2.86, 5.74, 22.672], [9.863, 9.619, 21.213], [8.106, 5.775, 20.729], [2.859, 4.363, 21.207], [8.108, 3.248, 20.922], [1.102, 5.773, 20.726], [2.586, 9.805, 19.046], [1.208, 3.219, 17.998], [6.762, 8.899, 14.912], [1.175, 5.332, 18.677], [4.332, 9.291, 16.948], [2.861, 8.18, 22.738], [1.816, 0.78, 16.763], [2.7, 9.829, 15.767], [9.253, 8.155, 14.058], [6.361, 5.74, 22.686], [6.4, 1.4, 14.606], [6.361, 8.182, 22.743], [2.995, 2.733, 16.871], [6.366, 9.615, 21.215], [8.118, 0.524, 20.731], [1.082, 8.392, 18.471], [8.35, 6.088, 18.304], [6.359, 4.367, 21.212], [9.703, 1.735, 17.932], [9.858, 2.934, 22.739], [2.861, 0.49, 22.68], [8.112, 7.03, 22.314], [2.86, 2.931, 22.738], [4.184, 3.019, 14.969], [9.786, 4.512, 19.088], [1.113, 8.499, 20.916], [9.857, 5.741, 22.682], [2.864, 9.615, 21.213], [9.372, 1.972, 10.989], [6.388, 8.627, 16.987], [8.626, 0.304, 14.154], [7.634, 10.268, 16.739], [4.82, 1.876, 12.622], [10.156, 5.258, 14.306], [6.994, 3.541, 18.183], [1.082, 1.913, 12.19], [7.371, 3.992, 11.557], [10.122, 9.91, 13.092], [4.744, 4.33, 15.611], [3.843, 0.426, 14.606], [8.602, 7.184, 16.678], [2.981, 4.563, 19.213], [0.848, 8.297, 11.956], [7.183, 6.623, 13.481], [7.414, 10.413, 15.172]]}, "structure_after_r2SCAN": {"cell_angstrom": [10.5, 10.5, 28.0], "elements": "O O Si O O O O Si Si O O Si O O O Si O O Si Si Si O O Si O O O Si O O Si Si O O O O O Si Si O O O Si Si O O Si O O Si O O O O O O O O O Si O Si Si O O O O Si Si O O Si O Hf O Hf O Hf Hf O O Hf Hf O O O O Hf O O O O O O O Hf O Hf O Hf O Hf O O Hf O O Hf O O O Hf O Hf O O O O O Hf O O O Hf O O O O Hf Hf O Hf Hf Hf O O O Hf O O O O O Hf Be Sc O O O O Be Be Be Sc Be O O O O O Be", "tags": "01110100010100111001001000001100110001001010111011101010000110101111011111221112112122221122211211111212211122222222111112111212122112122221122211111111111111111", "positions_angstrom": [[2.293, 9.936, 7.233], [1.649, 9.522, 13.829], [4.033, 6.392, 11.605], [2.911, 5.469, 10.868], [10.026, 10.475, 7.438], [9.35, 9.084, 10.89], [7.614, 9.796, 6.129], [3.198, 8.731, 6.638], [0.568, 2.601, 8.706], [8.008, 4.308, 17.163], [9.346, 1.275, 5.341], [3.823, 1.64, 11.272], [1.461, 1.271, 8.714], [9.196, 4.045, 5.473], [9.379, 2.975, 14.736], [6.482, 6.384, 9.81], [4.822, 5.561, 12.739], [6.15, 9.936, 8.285], [1.002, 10.329, 8.132], [6.17, 5.363, 13.625], [3.392, 6.002, 7.515], [3.493, 7.612, 7.791], [0.808, 3.275, 12.736], [0.441, 7.893, 5.838], [5.853, 1.203, 6.323], [0.282, 7.858, 7.48], [1.754, 5.787, 7.581], [6.083, 5.442, 6.78], [7.405, 7.746, 9.909], [4.604, 0.524, 10.341], [0.398, 6.431, 8.29], [9.341, 2.633, 6.262], [7.077, 5.114, 10.572], [3.856, 3.04, 10.446], [2.081, 8.043, 5.566], [0.166, 2.857, 7.164], [4.703, 9.292, 6.157], [3.008, 4.228, 9.795], [6.062, 10.117, 6.668], [10.09, 9.16, 5.257], [1.215, 3.38, 15.416], [6.029, 2.026, 8.784], [1.956, 8.054, 13.094], [9.2, 10.286, 6.033], [0.994, 9.382, 9.468], [1.523, 3.781, 9.338], [0.247, 8.365, 10.423], [9.614, 5.577, 7.694], [9.81, 2.44, 9.647], [7.59, 8.113, 13.711], [8.065, 2.579, 11.583], [6.267, 6.156, 8.223], [3.331, 7.69, 12.324], [4.55, 5.86, 6.314], [2.936, 1.842, 18.743], [10.116, 6.56, 5.326], [7.469, 5.895, 6.007], [5.995, 3.833, 6.784], [8.076, 2.392, 7.242], [5.961, 0.542, 9.468], [7.22, 0.023, 10.387], [9.087, 5.544, 6.118], [4.764, 1.662, 14.18], [3.85, 4.76, 8.484], [2.342, 1.255, 11.685], [10.163, 1.105, 12.018], [5.076, 6.884, 10.483], [0.301, 3.803, 14.127], [6.465, 2.39, 7.266], [7.26, 8.906, 12.337], [0.24, 6.85, 9.836], [7.71, 9.034, 10.803], [6.199, 6.976, 18.036], [10.314, 6.913, 15.329], [4.548, 0.545, 20.613], [8.04, 1.807, 22.192], [2.457, 6.956, 18.35], [1.044, 1.179, 18.591], [4.381, 0.334, 18.399], [6.286, 2.958, 22.621], [10.117, 7.052, 18.754], [8.032, 0.575, 18.391], [9.787, 4.393, 21.09], [3.949, 4.584, 16.853], [4.548, 5.795, 20.608], [9.794, 0.516, 22.566], [1.037, 0.55, 20.608], [4.542, 7.054, 22.189], [5.78, 5.239, 15.154], [4.535, 1.553, 16.925], [9.796, 8.208, 22.619], [8.044, 8.523, 20.806], [4.545, 8.522, 20.8], [6.25, 9.857, 18.86], [6.942, 4.028, 13.088], [4.541, 1.807, 22.192], [6.899, 2.083, 18.327], [4.508, 5.755, 18.465], [10.076, 9.948, 18.905], [9.886, 3.497, 16.807], [1.608, 7.033, 14.253], [1.038, 1.808, 22.191], [0.199, 5.469, 16.736], [1.037, 3.274, 20.799], [1.04, 7.058, 22.186], [0.998, 8.522, 16.408], [6.116, 4.551, 18.925], [7.989, 2.159, 13.535], [6.297, 0.517, 22.564], [4.54, 3.269, 20.797], [2.79, 5.765, 22.551], [9.793, 9.645, 21.092], [8.036, 5.8, 20.609], [2.789, 4.388, 21.087], [8.038, 3.273, 20.801], [1.032, 5.798, 20.606], [2.51, 9.822, 18.932], [1.146, 3.233, 17.879], [6.721, 8.898, 14.832], [1.111, 5.343, 18.555], [4.284, 9.306, 16.862], [2.791, 8.205, 22.617], [1.77, 0.783, 16.647], [2.647, 9.818, 15.679], [9.222, 8.168, 13.97], [6.291, 5.765, 22.565], [6.37, 1.394, 14.545], [6.291, 8.207, 22.622], [2.939, 2.759, 16.775], [6.296, 9.64, 21.095], [8.049, 0.55, 20.61], [1.001, 8.402, 18.38], [8.269, 6.093, 18.185], [6.289, 4.392, 21.092], [9.647, 1.748, 17.791], [9.788, 2.959, 22.619], [2.791, 0.516, 22.559], [8.042, 7.055, 22.193], [2.79, 2.957, 22.617], [4.143, 3.02, 14.879], [9.727, 4.526, 18.972], [1.043, 8.525, 20.795], [9.787, 5.766, 22.561], [2.794, 9.641, 21.092], [9.326, 1.957, 10.943], [6.331, 8.648, 16.899], [8.581, 0.292, 14.072], [7.592, 10.282, 16.638], [4.802, 1.862, 12.568], [10.17, 5.291, 14.178], [6.943, 3.552, 18.066], [1.056, 1.909, 12.104], [7.338, 3.978, 11.518], [10.103, 9.908, 13.034], [4.669, 4.341, 15.511], [3.819, 0.418, 14.552], [8.539, 7.166, 16.555], [2.922, 4.578, 19.09], [0.835, 8.278, 11.922], [7.196, 6.591, 13.458], [7.367, 10.411, 15.078]]}, "run_times": ["melt and quench of 2 cells with the learned potential PET-MAD, 64 runs (161 atoms): 1,920 to 4,810 s each on 4 vCPUs (AMD EPYC, Intel Xeon).", "r²SCAN relaxation, 128 runs (161 atoms): 111 to 1,269 s each on 16 vCPUs (AMD EPYC, Intel Xeon).", "HSE06 single point, 4 runs (161 atoms): 605 to 812 s each on 16 vCPUs (AMD EPYC, Intel Xeon)."]}